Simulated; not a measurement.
{"material": "Mo₈P₅ on Ge(110)", "family": "metallic compounds on silicon and germanium", "design": {"semiconductor": "Ge", "face": "(110)", "contact": "Mo8P5"}, "name": "Mo₈P₅ on Ge(110)", "semiconductor": "Ge", "semiconductor_face": "(110)", "contact": "Mo8P5", "contact_structure": "relaxed from COD 1527600", "contact_space_group": "Pm", "spin": "none, so any magnetic order is left out", "terminating_element": null, "segregated_element": null, "method": "Periodic cells of alternating semiconductor and contact, each with two interfaces and its own orientation of the contact, which takes the strain. The learned potential PET-MAD chose each cell's endings and arrangement. Our DFT code then relaxed all but the semiconductor's middle in r²SCAN (PAW, 480 eV). A barrier joins r²SCAN's Fermi level to the bulk's HSE06 band edges through the electrostatic potential in that middle, with spin–orbit coupling in the valence edge. It and the interface energy are means of the cell's two interfaces. The interface energy is against the bulk semiconductor and the strained contact, whose strain energy is the learned potential's, at the chemical potentials given, which are in the middle of any range that is left free, and against the pure element for any added atoms. That with no reservoir has each cell at the potentials that favour it least, of those that the two crystals allow. A relaxation has settled once its forces are under 0.12 eV/Å and the next step promises under 0.03 eV, or once they are under 0.35 eV/Å and two steps have gained under 0.03 eV.", "check_against_measurements": {"summary": "This method failed its comparison with measurements on such contacts. Against published barriers of 12 compound contacts on Si and Ge, half of them sputtered nitrides and most with one reading, it was 0.30 eV off (root mean square). The difference between two contacts was 0.36 eV off, which is worse than the 0.26 eV of predicting none, and had the right sign in only 7 of 18 pairs that differ by 0.2 eV or more. Three of the nitrides, including the worst miss, had an amorphous layer at the interface, which the calculation lacks, but it fails without them too. SiGe and interface energies are unchecked. So these values are this method's, and aren't known to be a real contact's.", "properties": {}}, "known_limit": "In the comparison with measurements, six of the seven contacts on Ge whose electron barriers were calculated under 0.35 eV measure 0.49 to 0.60 eV. So a low calculated electron barrier on Ge, or a high one for holes, is probably not a real contact's.", "notes": ["every interface is clean and at 0 K; the search lets the outer 3 to 4 Å of each crystal mix, which for a reactive metal can take up most or all of the contact, as that may be only 11 Å thick", "the search is short and can miss the lowest arrangement, and the barriers have no image lowering or band bending", "the k-mesh is shifted to leave out the zone's centre, so states at a band's very edge aren't sampled; a negative barrier means that the Fermi level lies in the band, and its size is rough", "VASP supplied the band edges' small steps from the k-mesh to the true extrema, and the spin–orbit shift"], "caution": "Some of these results are doubtful; see the notes after them.", "electron_barrier_eV": 0.54, "hole_barrier_eV": 0.11, "hse06_band_gap_eV": 0.65, "interface_energy_J_per_m2": 1.17, "interface_energy_with_no_reservoir_J_per_m2": 1.3, "values_are": "means over the cells", "cells_without_a_result": 0, "barrier_standard_error_eV": 0.1, "barrier_standard_error_is": "from the 0.14 eV by which such a contact's cells usually scatter", "chemical_potentials_against_the_elements_eV": {"Ge": 0.0, "Mo": -0.42, "P": -0.67}, "cells": [{"contact_face": "(10-1)", "contact_strains_percent": [2.3, -2.4], "area_angstrom2": 91.1, "formula": "Ge104Mo61P39", "electron_barrier_eV": 0.61, "hole_barrier_eV": 0.04, "interface_energy_J_per_m2": 1.08, "k_mesh": [4, 4, 1], "largest_force_eV_per_angstrom": 0.109, "relaxation_settled": true, "thickest_mixed_layer_angstrom": 0.2, "contact_atoms": 100, "contact_atoms_over_3.6_angstrom_from_the_semiconductors": 70, "structure_from_the_learned_potential": {"lattice_angstrom": [[8.027, 5.676, 0.0], [-8.027, 5.676, 0.0], [6.112, 0.444, 42.095]], "species": ["Mo", "Mo", "Mo", "Mo", "Mo", "Mo", "P", "P", "P", "Mo", "Mo", "Mo", "P", "P", "P", "P", "P", "P", "Mo", "Mo", "Mo", "Mo", "Mo", "Mo", "Ge", "Mo", "Ge", "Ge", "Ge", "Ge", "Ge", "Ge", "Ge", "Ge", "Ge", "Ge", "Ge", "Ge", "Ge", "Ge", "Ge", "Ge", "Ge", "Ge", "Ge", "Ge", "Ge", "Ge", "Ge", "Ge", "Ge", "Ge", "Ge", "Ge", "Ge", "Ge", "Ge", "Ge", "Ge", "Ge", "Ge", "Ge", "Ge", "Ge", "Ge", "Ge", "Ge", "Ge", "Ge", "Ge", "Ge", "Ge", "Ge", "Ge", "Ge", "Ge", "Ge", "Ge", "Ge", "Ge", "Ge", "Ge", "Ge", "Ge", "Ge", "Ge", "Ge", "Ge", "Ge", "Ge", "Ge", "Ge", "Ge", "Ge", "Ge", "Ge", "Ge", "Ge", "Ge", "Ge", "Ge", "Ge", "Ge", "Ge", "Ge", "Ge", "Ge", "Ge", "Ge", "Ge", "Ge", "Ge", "Ge", "Ge", "Ge", "Ge", "Ge", "Ge", "Ge", "Ge", "Ge", "Ge", "Ge", "Ge", "Ge", "Ge", "Ge", "Ge", "Ge", "P", "P", "P", "Mo", "Mo", "Mo", "Mo", "Mo", "Mo", "P", "P", "P", "P", "P", "P", "Mo", "Mo", "Mo", "Mo", "Mo", "Mo", "P", "P", "P", "Mo", "Mo", "Mo", "P", "P", "P", "Mo", "Mo", "Mo", "Mo", "Mo", "Mo", "Mo", "Mo", "Mo", "Mo", "Mo", "Mo", "P", "P", "P", "Mo", "Mo", "Mo", "P", "P", "P", "P", "P", "P", "Mo", "Mo", "Mo", "Mo", "Mo", "Mo", "P", "P", "P", "Mo", "Mo", "Mo", "P", "P", "P", "Mo", "Mo", "Mo", "Mo", "Mo", "Mo"], "cartesian_positions_angstrom": [[-3.092, 8.762, -16.708], [-0.384, 6.838, -16.678], [2.24, 4.993, -16.682], [-0.516, 3.859, -16.296], [-3.218, 5.749, -16.283], [2.121, 1.99, -16.266], [3.611, 6.889, -16.266], [6.289, 4.984, -16.222], [0.936, 8.764, -16.168], [5.805, 7.151, -15.2], [3.135, 9.031, -15.118], [0.444, 10.916, -15.095], [-1.818, 7.694, -14.918], [3.541, 3.961, -14.88], [-2.516, 3.856, -14.847], [-5.234, 5.762, -14.782], [0.133, 1.968, -14.752], [0.92, 5.906, -14.722], [3.244, 6.272, -14.01], [5.784, 4.237, -13.96], [0.445, 8.135, -13.924], [1.39, 3.746, -13.928], [-1.314, 5.627, -13.918], [-3.96, 7.501, -13.878], [5.712, 6.364, -12.787], [-2.916, 3.045, -12.613], [0.128, 10.353, -12.568], [-3.643, 5.456, -12.388], [2.56, 8.238, -12.363], [-1.683, 7.858, -12.287], [3.635, 4.49, -12.129], [2.285, 2.362, -12.035], [-0.501, 4.056, -12.006], [-2.149, 1.608, -10.286], [7.946, 5.739, -10.232], [2.0, 7.088, -10.15], [0.016, 5.565, -10.078], [3.992, 5.667, -9.933], [-1.897, 7.106, -9.932], [-3.942, 5.731, -9.928], [-6.027, 7.026, -9.897], [0.002, 10.007, -8.123], [1.974, 8.492, -8.095], [-1.984, 2.805, -8.058], [-0.01, 4.268, -8.014], [-3.999, 4.196, -8.019], [-1.966, 8.564, -7.988], [4.016, 4.232, -7.991], [1.984, 2.862, -7.98], [2.007, 7.095, -6.02], [-2.007, 7.095, -6.02], [6.02, 7.095, -6.02], [-6.02, 7.095, -6.02], [-4.013, 5.676, -6.02], [0.0, 0.0, -6.02], [0.0, 5.676, -6.02], [4.013, 5.676, -6.02], [-4.013, 4.257, -4.013], [0.0, 9.932, -4.013], [0.0, 4.257, -4.013], [4.013, 4.257, -4.013], [-2.007, 8.514, -4.013], [2.007, 2.838, -4.013], [2.007, 8.514, -4.013], [-2.007, 2.838, -4.013], [-2.007, 7.095, -2.007], [-6.02, 7.095, -2.007], [2.007, 7.095, -2.007], [6.02, 7.095, -2.007], [-8.027, 5.676, -2.007], [4.013, 5.676, -2.007], [-4.013, 5.676, -2.007], [0.0, 5.676, -2.007], [0.0, 9.932, 0.0], [4.013, 4.257, 0.0], [-4.013, 4.257, 0.0], [0.0, 4.257, 0.0], [2.007, 2.838, 0.0], [-2.007, 2.838, 0.0], [-2.007, 8.514, 0.0], [2.007, 8.514, 0.0], [-6.02, 7.095, 2.007], [6.02, 7.095, 2.007], [-2.007, 7.095, 2.007], [2.007, 7.095, 2.007], [4.013, 5.676, 2.007], [0.0, 5.676, 2.007], [-8.027, 5.676, 2.007], [-4.013, 5.676, 2.007], [4.013, 4.257, 4.013], [0.0, 4.257, 4.013], [0.0, 9.932, 4.013], [-4.013, 4.257, 4.013], [-2.007, 2.838, 4.013], [2.007, 8.514, 4.013], [2.007, 2.838, 4.013], [-2.007, 8.514, 4.013], [6.02, 7.095, 6.02], [2.007, 7.095, 6.02], [-6.02, 7.095, 6.02], [-2.007, 7.095, 6.02], [0.0, 5.676, 6.02], [-4.013, 5.676, 6.02], [4.013, 5.676, 6.02], [0.0, 0.0, 6.02], [-1.985, 8.613, 7.946], [-3.996, 4.173, 7.927], [0.007, 4.218, 8.05], [2.005, 2.791, 8.044], [3.968, 4.303, 8.039], [1.954, 8.482, 8.063], [-1.991, 2.762, 8.106], [0.023, 10.012, 8.135], [-1.893, 7.025, 9.785], [-3.884, 5.592, 9.893], [-5.913, 6.95, 9.987], [3.836, 5.847, 9.978], [0.034, 5.579, 10.109], [1.84, 7.255, 10.245], [-2.489, 1.87, 10.404], [0.462, 10.87, 10.49], [-1.977, 8.69, 11.63], [-3.622, 3.803, 11.628], [3.892, 4.212, 11.744], [1.874, 9.292, 11.96], [-0.91, 0.896, 12.07], [-0.474, 4.249, 12.135], [2.243, 2.422, 12.124], [-2.963, 6.632, 12.617], [1.685, 7.071, 13.649], [-0.978, 9.224, 13.67], [4.268, 5.359, 13.697], [0.263, 2.499, 13.798], [-2.371, 4.477, 13.825], [-5.062, 6.279, 13.91], [1.21, 9.227, 14.648], [6.412, 5.653, 14.684], [3.776, 7.416, 14.823], [1.476, 4.168, 14.993], [-7.199, 6.086, 14.918], [-1.875, 2.392, 14.958], [-1.184, 6.106, 15.041], [-4.478, 4.205, 14.971], [-3.87, 7.953, 15.032], [-1.581, 8.366, 15.827], [1.06, 6.411, 15.863], [3.726, 4.504, 15.854], [2.016, 2.097, 16.282], [-0.636, 4.02, 16.291], [-3.317, 5.914, 16.324], [5.926, 4.838, 17.0], [0.612, 8.58, 16.994], [3.271, 6.694, 17.02], [-7.695, 5.396, 17.207], [-4.988, 3.541, 17.266], [-2.303, 1.656, 17.263], [0.011, 2.087, 17.614], [-5.363, 5.865, 17.633], [-2.66, 3.997, 17.644], [-3.675, 8.226, 17.994], [-1.01, 6.349, 17.991], [1.674, 4.45, 17.981], [-1.038, 9.134, 18.657], [1.645, 7.245, 18.666], [4.317, 5.349, 18.665], [1.646, 1.582, 19.262], [-3.702, 5.388, 19.266], [-0.999, 3.482, 19.256], [6.916, 6.199, 19.714], [1.573, 9.984, 19.722], [4.251, 8.097, 19.722], [-2.36, 7.26, 19.808], [0.316, 5.373, 19.796], [2.988, 3.471, 19.8], [5.177, 3.722, 20.894], [-0.174, 7.516, 20.891], [2.497, 5.625, 20.892], [-0.454, 9.961, 21.054], [2.226, 8.076, 21.065], [4.9, 6.175, 21.06], [-5.158, 6.137, 21.159], [-2.485, 4.238, 21.14], [0.188, 2.359, 21.145], [-2.901, 6.467, 22.02], [-0.245, 4.585, 22.011], [2.431, 2.697, 22.011], [-7.308, 5.967, 22.29], [-4.607, 4.059, 22.317], [-1.939, 2.168, 22.315], [-3.373, 8.658, 23.172], [-0.684, 6.772, 23.167], [1.972, 4.903, 23.151], [-0.909, 9.293, 23.345], [1.752, 7.418, 23.347], [4.431, 5.508, 23.342], [6.754, 5.955, 23.728], [1.404, 9.77, 23.73], [4.091, 7.847, 23.738], [-4.996, 6.342, 24.05], [-2.307, 4.454, 24.093], [0.309, 2.598, 24.085], [-2.294, 7.317, 24.827], [0.362, 5.415, 24.828], [2.995, 3.55, 24.803]]}, "structure_relaxed_in_r2scan": {"lattice_angstrom": [[8.027, 5.676, 0.0], [-8.027, 5.676, 0.0], [6.069, 0.369, 42.037]], "species": ["Mo", "Mo", "Mo", "Mo", "Mo", "Mo", "P", "P", "P", "Mo", "Mo", "Mo", "P", "P", "P", "P", "P", "P", "Mo", "Mo", "Mo", "Mo", "Mo", "Mo", "Ge", "Mo", "Ge", "Ge", "Ge", "Ge", "Ge", "Ge", "Ge", "Ge", "Ge", "Ge", "Ge", "Ge", "Ge", "Ge", "Ge", "Ge", "Ge", "Ge", "Ge", "Ge", "Ge", "Ge", "Ge", "Ge", "Ge", "Ge", "Ge", "Ge", "Ge", "Ge", "Ge", "Ge", "Ge", "Ge", "Ge", "Ge", "Ge", "Ge", "Ge", "Ge", "Ge", "Ge", "Ge", "Ge", "Ge", "Ge", "Ge", "Ge", "Ge", "Ge", "Ge", "Ge", "Ge", "Ge", "Ge", "Ge", "Ge", "Ge", "Ge", "Ge", "Ge", "Ge", "Ge", "Ge", "Ge", "Ge", "Ge", "Ge", "Ge", "Ge", "Ge", "Ge", "Ge", "Ge", "Ge", "Ge", "Ge", "Ge", "Ge", "Ge", "Ge", "Ge", "Ge", "Ge", "Ge", "Ge", "Ge", "Ge", "Ge", "Ge", "Ge", "Ge", "Ge", "Ge", "Ge", "Ge", "Ge", "Ge", "Ge", "Ge", "Ge", "Ge", "Ge", "P", "P", "P", "Mo", "Mo", "Mo", "Mo", "Mo", "Mo", "P", "P", "P", "P", "P", "P", "Mo", "Mo", "Mo", "Mo", "Mo", "Mo", "P", "P", "P", "Mo", "Mo", "Mo", "P", "P", "P", "Mo", "Mo", "Mo", "Mo", "Mo", "Mo", "Mo", "Mo", "Mo", "Mo", "Mo", "Mo", "P", "P", "P", "Mo", "Mo", "Mo", "P", "P", "P", "P", "P", "P", "Mo", "Mo", "Mo", "Mo", "Mo", "Mo", "P", "P", "P", "Mo", "Mo", "Mo", "P", "P", "P", "Mo", "Mo", "Mo", "Mo", "Mo", "Mo"], "cartesian_positions_angstrom": [[-3.077, 8.8, -16.656], [-0.365, 6.854, -16.625], [2.255, 5.002, -16.619], [-0.512, 3.8, -16.265], [-3.162, 5.717, -16.265], [2.07, 1.996, -16.238], [3.618, 6.889, -16.223], [6.307, 4.984, -16.156], [0.952, 8.767, -16.113], [5.812, 7.138, -15.161], [3.159, 9.022, -15.082], [0.457, 10.921, -15.067], [-1.784, 7.728, -14.876], [3.566, 3.994, -14.805], [-2.51, 3.832, -14.819], [-5.198, 5.752, -14.845], [0.127, 1.947, -14.7], [0.933, 5.929, -14.685], [3.253, 6.312, -13.954], [5.799, 4.238, -13.891], [0.466, 8.142, -13.857], [1.377, 3.734, -13.946], [-1.32, 5.628, -13.92], [-3.936, 7.496, -13.918], [5.747, 6.408, -12.757], [-2.951, 3.084, -12.564], [0.16, 10.389, -12.56], [-3.678, 5.499, -12.412], [2.541, 8.206, -12.274], [-1.695, 7.846, -12.243], [3.697, 4.587, -12.034], [2.385, 2.482, -12.012], [-0.494, 4.061, -12.012], [-2.13, 1.638, -10.264], [7.949, 5.744, -10.214], [1.981, 7.091, -10.073], [0.011, 5.555, -10.07], [4.01, 5.731, -9.872], [-1.911, 7.084, -9.909], [-3.957, 5.722, -9.923], [-6.026, 7.043, -9.924], [-0.007, 10.014, -8.107], [1.95, 8.51, -8.059], [-1.985, 2.827, -8.042], [0.002, 4.258, -8.005], [-4.014, 4.192, -8.018], [-1.971, 8.563, -7.978], [4.011, 4.226, -7.984], [1.994, 2.848, -7.982], [2.007, 7.095, -6.02], [-2.007, 7.095, -6.02], [6.02, 7.095, -6.02], [-6.02, 7.095, -6.02], [-4.013, 5.676, -6.02], [0.0, 0.0, -6.02], [0.0, 5.676, -6.02], [4.013, 5.676, -6.02], [-4.013, 4.257, -4.013], [0.0, 9.932, -4.013], [0.0, 4.257, -4.013], [4.013, 4.257, -4.013], [-2.007, 8.514, -4.013], [2.007, 2.838, -4.013], [2.007, 8.514, -4.013], [-2.007, 2.838, -4.013], [-2.007, 7.095, -2.007], [-6.02, 7.095, -2.007], [2.007, 7.095, -2.007], [6.02, 7.095, -2.007], [-8.027, 5.676, -2.007], [4.013, 5.676, -2.007], [-4.013, 5.676, -2.007], [0.0, 5.676, -2.007], [0.0, 9.932, 0.0], [4.013, 4.257, 0.0], [-4.013, 4.257, 0.0], [0.0, 4.257, 0.0], [2.007, 2.838, 0.0], [-2.007, 2.838, 0.0], [-2.007, 8.514, 0.0], [2.007, 8.514, 0.0], [-6.02, 7.095, 2.007], [6.02, 7.095, 2.007], [-2.007, 7.095, 2.007], [2.007, 7.095, 2.007], [4.013, 5.676, 2.007], [0.0, 5.676, 2.007], [-8.027, 5.676, 2.007], [-4.013, 5.676, 2.007], [4.013, 4.257, 4.013], [0.0, 4.257, 4.013], [0.0, 9.932, 4.013], [-4.013, 4.257, 4.013], [-2.007, 2.838, 4.013], [2.007, 8.514, 4.013], [2.007, 2.838, 4.013], [-2.007, 8.514, 4.013], [6.02, 7.095, 6.02], [2.007, 7.095, 6.02], [-6.02, 7.095, 6.02], [-2.007, 7.095, 6.02], [0.0, 5.676, 6.02], [-4.013, 5.676, 6.02], [4.013, 5.676, 6.02], [0.0, 0.0, 6.02], [-1.968, 8.632, 7.922], [-3.979, 4.195, 7.933], [0.023, 4.218, 8.035], [2.02, 2.796, 8.041], [3.979, 4.303, 8.032], [1.979, 8.506, 8.052], [-1.981, 2.784, 8.096], [0.04, 10.014, 8.121], [-1.87, 7.082, 9.757], [-3.85, 5.646, 9.879], [-5.903, 6.946, 9.973], [3.849, 5.842, 9.975], [0.039, 5.622, 10.067], [1.866, 7.257, 10.208], [-2.489, 1.884, 10.383], [0.477, 10.868, 10.476], [-1.978, 8.646, 11.686], [-3.606, 3.849, 11.591], [3.902, 4.175, 11.724], [1.886, 9.234, 11.908], [-0.905, 0.921, 12.044], [-0.386, 4.362, 12.174], [2.255, 2.393, 12.126], [-2.936, 6.648, 12.653], [1.642, 6.94, 13.634], [-0.888, 9.335, 13.667], [4.205, 5.317, 13.685], [0.258, 2.481, 13.776], [-2.344, 4.492, 13.812], [-5.061, 6.23, 13.888], [1.353, 9.122, 14.626], [6.292, 5.722, 14.691], [3.768, 7.365, 14.863], [1.469, 4.118, 14.965], [-7.268, 5.977, 14.828], [-1.889, 2.401, 14.938], [-1.182, 6.109, 15.051], [-4.428, 4.148, 14.95], [-3.85, 7.937, 15.0], [-1.56, 8.396, 15.816], [1.088, 6.349, 15.89], [3.685, 4.466, 15.87], [1.996, 2.041, 16.19], [-0.63, 3.996, 16.238], [-3.318, 5.902, 16.278], [5.892, 4.833, 16.988], [0.626, 8.519, 17.007], [3.281, 6.666, 17.011], [-7.703, 5.323, 17.123], [-4.989, 3.522, 17.269], [-2.3, 1.65, 17.263], [0.005, 2.024, 17.559], [-5.38, 5.821, 17.574], [-2.662, 3.979, 17.597], [-3.692, 8.19, 17.969], [-1.014, 6.359, 17.98], [1.667, 4.377, 17.993], [-1.088, 9.106, 18.656], [1.67, 7.163, 18.655], [4.298, 5.314, 18.645], [1.654, 1.56, 19.16], [-3.697, 5.387, 19.184], [-0.968, 3.48, 19.156], [6.912, 6.177, 19.724], [1.561, 9.939, 19.725], [4.238, 8.071, 19.735], [-2.372, 7.234, 19.81], [0.32, 5.354, 19.788], [2.986, 3.424, 19.793], [5.136, 3.67, 20.898], [-0.201, 7.463, 20.884], [2.504, 5.547, 20.888], [-0.48, 9.907, 21.053], [2.207, 8.018, 21.059], [4.888, 6.136, 21.054], [-5.209, 6.031, 21.091], [-2.534, 4.146, 21.075], [0.124, 2.253, 21.081], [-2.951, 6.372, 21.988], [-0.296, 4.481, 21.967], [2.368, 2.584, 21.968], [-7.336, 5.874, 22.329], [-4.658, 3.993, 22.351], [-1.987, 2.095, 22.356], [-3.43, 8.586, 23.154], [-0.715, 6.689, 23.118], [1.94, 4.826, 23.088], [-0.949, 9.22, 23.358], [1.725, 7.343, 23.346], [4.414, 5.443, 23.36], [6.73, 5.887, 23.717], [1.361, 9.681, 23.727], [4.049, 7.778, 23.732], [-4.99, 6.292, 24.06], [-2.349, 4.377, 24.098], [0.254, 2.52, 24.073], [-2.323, 7.205, 24.798], [0.339, 5.311, 24.777], [2.897, 3.492, 24.758]]}}, {"contact_face": "(100)", "contact_strains_percent": [2.3, -1.5], "area_angstrom2": 91.1, "formula": "Ge104Mo57P39", "electron_barrier_eV": 0.48, "hole_barrier_eV": 0.18, "interface_energy_J_per_m2": 1.27, "rough_electron_barriers_at_the_semiconductors_upper_and_lower_faces_from_the_field_in_its_middle_eV": [0.31, 0.64], "k_mesh": [4, 4, 1], "largest_force_eV_per_angstrom": 0.096, "relaxation_settled": true, "thickest_mixed_layer_angstrom": 0.0, "contact_atoms": 96, "contact_atoms_over_3.6_angstrom_from_the_semiconductors": 69, "structure_from_the_learned_potential": {"lattice_angstrom": [[8.027, 5.676, 0.0], [-8.027, 5.676, 0.0], [1.013, -3.785, 41.669]], "species": ["Mo", "Mo", "Mo", "Mo", "Mo", "Mo", "Mo", "Mo", "Mo", "Mo", "Mo", "Mo", "P", "P", "P", "Mo", "P", "P", "P", "P", "P", "Mo", "P", "Mo", "Ge", "Ge", "Ge", "Ge", "Ge", "Ge", "Ge", "Ge", "Ge", "Ge", "Ge", "Ge", "Ge", "Ge", "Ge", "Ge", "Ge", "Ge", "Ge", "Ge", "Ge", "Ge", "Ge", "Ge", "Ge", "Ge", "Ge", "Ge", "Ge", "Ge", "Ge", "Ge", "Ge", "Ge", "Ge", "Ge", "Ge", "Ge", "Ge", "Ge", "Ge", "Ge", "Ge", "Ge", "Ge", "Ge", "Ge", "Ge", "Ge", "Ge", "Ge", "Ge", "Ge", "Ge", "Ge", "Ge", "Ge", "Ge", "Ge", "Ge", "Ge", "Ge", "Ge", "Ge", "Ge", "Ge", "Ge", "Ge", "Ge", "Ge", "Ge", "Ge", "Ge", "Ge", "Ge", "Ge", "Ge", "Ge", "Ge", "Ge", "Ge", "Ge", "Ge", "Ge", "Ge", "Ge", "Ge", "Ge", "Ge", "Ge", "Ge", "Ge", "Ge", "Ge", "Ge", "Ge", "Ge", "Ge", "Ge", "Ge", "Ge", "Ge", "Ge", "Ge", "Mo", "Mo", "Mo", "Mo", "Mo", "Mo", "P", "P", "P", "Mo", "Mo", "Mo", "P", "P", "P", "P", "P", "P", "Mo", "Mo", "Mo", "Mo", "Mo", "Mo", "P", "P", "P", "Mo", "Mo", "Mo", "P", "P", "P", "Mo", "Mo", "Mo", "Mo", "Mo", "Mo", "Mo", "Mo", "Mo", "Mo", "Mo", "Mo", "P", "P", "P", "Mo", "Mo", "Mo", "P", "P", "P", "P", "P", "P", "Mo", "Mo", "Mo", "Mo", "Mo", "Mo", "P", "P", "P", "Mo", "Mo", "Mo", "P", "P", "P"], "cartesian_positions_angstrom": [[2.985, 8.899, -17.192], [-7.67, 5.216, -17.158], [5.751, 7.098, -17.167], [3.3, 6.144, -16.532], [0.269, 8.228, -16.539], [5.799, 4.364, -16.542], [-2.323, 4.208, -15.95], [0.364, 2.361, -15.936], [-5.008, 6.104, -15.91], [0.526, 5.436, -15.838], [3.24, 3.43, -15.67], [-2.271, 7.202, -15.593], [1.717, 9.943, -15.238], [7.088, 6.21, -15.181], [4.383, 8.068, -15.21], [2.054, 7.654, -14.521], [2.445, 5.281, -14.312], [-0.51, 3.98, -14.328], [-0.277, 7.119, -14.284], [-2.929, 9.001, -14.149], [2.077, 1.958, -14.212], [-0.597, 9.583, -14.357], [-3.379, 5.522, -14.172], [4.851, 5.827, -14.254], [-2.263, 2.236, -12.239], [-3.81, 4.235, -12.136], [2.095, 8.616, -12.128], [2.114, 2.864, -12.036], [-0.217, 3.737, -12.042], [0.18, 10.173, -11.99], [4.009, 4.612, -11.961], [-1.984, 8.878, -11.839], [-0.006, 5.606, -10.244], [-1.961, 7.082, -10.132], [1.979, 7.144, -10.12], [-3.936, 5.648, -10.105], [-5.942, 7.083, -10.044], [5.942, 7.079, -9.95], [0.003, 0.104, -9.967], [3.934, 5.729, -9.828], [0.01, 4.302, -8.097], [-1.978, 8.479, -8.067], [1.981, 8.501, -8.052], [-4.02, 4.264, -8.054], [2.001, 2.824, -8.032], [-1.999, 2.875, -8.011], [0.005, 9.946, -8.026], [4.011, 4.198, -7.965], [2.007, 7.095, -6.02], [-2.007, 7.095, -6.02], [6.02, 7.095, -6.02], [-6.02, 7.095, -6.02], [-4.013, 5.676, -6.02], [0.0, 0.0, -6.02], [0.0, 5.676, -6.02], [4.013, 5.676, -6.02], [-4.013, 4.257, -4.013], [0.0, 9.932, -4.013], [0.0, 4.257, -4.013], [4.013, 4.257, -4.013], [-2.007, 8.514, -4.013], [2.007, 2.838, -4.013], [2.007, 8.514, -4.013], [-2.007, 2.838, -4.013], [-2.007, 7.095, -2.007], [-6.02, 7.095, -2.007], [2.007, 7.095, -2.007], [6.02, 7.095, -2.007], [-8.027, 5.676, -2.007], [4.013, 5.676, -2.007], [-4.013, 5.676, -2.007], [0.0, 5.676, -2.007], [0.0, 9.932, 0.0], [4.013, 4.257, 0.0], [-4.013, 4.257, 0.0], [0.0, 4.257, 0.0], [2.007, 2.838, 0.0], [-2.007, 2.838, 0.0], [-2.007, 8.514, 0.0], [2.007, 8.514, 0.0], [-6.02, 7.095, 2.007], [6.02, 7.095, 2.007], [-2.007, 7.095, 2.007], [2.007, 7.095, 2.007], [4.013, 5.676, 2.007], [0.0, 5.676, 2.007], [-8.027, 5.676, 2.007], [-4.013, 5.676, 2.007], [4.013, 4.257, 4.013], [0.0, 4.257, 4.013], [0.0, 9.932, 4.013], [-4.013, 4.257, 4.013], [-2.007, 2.838, 4.013], [2.007, 8.514, 4.013], [2.007, 2.838, 4.013], [-2.007, 8.514, 4.013], [6.02, 7.095, 6.02], [2.007, 7.095, 6.02], [-6.02, 7.095, 6.02], [-2.007, 7.095, 6.02], [0.0, 5.676, 6.02], [-4.013, 5.676, 6.02], [4.013, 5.676, 6.02], [0.0, 0.0, 6.02], [-1.982, 8.665, 7.906], [3.976, 4.238, 7.978], [0.044, 4.272, 8.016], [2.015, 2.788, 8.018], [0.074, 9.966, 8.053], [-2.028, 2.885, 8.097], [1.904, 8.266, 8.189], [-4.118, 4.175, 8.177], [0.565, 6.207, 9.44], [-1.425, 7.53, 9.939], [-5.984, 7.027, 10.012], [4.312, 5.442, 10.062], [-0.022, 0.122, 10.093], [-1.994, 1.518, 10.153], [-4.412, 5.149, 10.497], [-2.836, 6.611, 11.7], [0.274, 5.438, 11.719], [-0.03, 8.288, 11.893], [2.431, 2.839, 11.869], [2.883, 6.067, 11.953], [5.247, 4.182, 11.971], [-4.846, 3.398, 12.386], [0.046, 10.891, 12.478], [5.234, 7.582, 12.531], [1.559, 4.443, 13.624], [-3.82, 8.208, 13.622], [-1.12, 6.376, 13.64], [1.59, 7.4, 13.758], [-1.15, 9.276, 13.971], [4.261, 5.513, 14.02], [-5.227, 6.26, 13.974], [0.129, 2.491, 13.979], [-2.526, 4.403, 14.009], [-7.398, 6.033, 14.981], [-4.7, 4.168, 15.027], [-2.019, 2.284, 15.07], [0.936, 9.256, 15.227], [3.567, 7.424, 15.252], [6.271, 5.522, 15.294], [0.223, 5.433, 15.383], [2.921, 3.563, 15.395], [-2.449, 7.344, 15.399], [0.667, 3.197, 16.232], [-4.716, 6.989, 16.241], [-2.029, 5.112, 16.255], [2.375, 5.663, 16.456], [-0.29, 7.549, 16.453], [5.049, 3.77, 16.486], [1.124, 1.042, 17.364], [-4.226, 4.844, 17.384], [-1.533, 2.952, 17.394], [1.374, 9.902, 17.533], [4.03, 8.024, 17.555], [6.725, 6.118, 17.574], [-0.965, 9.433, 17.906], [1.701, 7.537, 17.889], [4.379, 5.664, 17.914], [2.748, 3.341, 18.308], [-2.608, 7.125, 18.299], [0.066, 5.221, 18.296], [-5.276, 6.215, 19.022], [-2.596, 4.308, 19.022], [0.109, 2.407, 19.025], [5.415, 4.283, 19.535], [0.079, 8.066, 19.523], [2.733, 6.179, 19.534], [0.152, 11.023, 20.057], [2.828, 9.124, 20.051], [5.495, 7.233, 20.05], [-3.93, 8.09, 20.116], [-1.245, 6.208, 20.101], [1.42, 4.307, 20.116], [1.923, 2.184, 21.235], [-3.413, 5.942, 21.201], [-0.775, 4.072, 21.199], [-5.84, 5.382, 21.371], [-3.182, 3.468, 21.389], [-0.501, 1.596, 21.379], [4.226, 5.433, 21.459], [-1.111, 9.243, 21.444], [1.569, 7.344, 21.45], [-3.352, 8.875, 22.329], [-0.668, 7.034, 22.313], [1.968, 5.11, 22.334], [6.348, 5.606, 22.671], [1.011, 9.408, 22.671], [3.675, 7.48, 22.687], [2.493, 2.977, 23.591], [-2.858, 6.654, 23.449], [-0.291, 4.836, 23.44], [-5.301, 6.085, 23.59], [-2.683, 4.143, 23.641], [-0.03, 2.333, 23.614], [0.364, 11.313, 24.039], [3.011, 9.4, 24.073], [5.681, 7.482, 24.082]]}, "structure_relaxed_in_r2scan": {"lattice_angstrom": [[8.027, 5.676, 0.0], [-8.027, 5.676, 0.0], [1.046, -3.766, 41.602]], "species": ["Mo", "Mo", "Mo", "Mo", "Mo", "Mo", "Mo", "Mo", "Mo", "Mo", "Mo", "Mo", "P", "P", "P", "Mo", "P", "P", "P", "P", "P", "Mo", "P", "Mo", "Ge", "Ge", "Ge", "Ge", "Ge", "Ge", "Ge", "Ge", "Ge", "Ge", "Ge", "Ge", "Ge", "Ge", "Ge", "Ge", "Ge", "Ge", "Ge", "Ge", "Ge", "Ge", "Ge", "Ge", "Ge", "Ge", "Ge", "Ge", "Ge", "Ge", "Ge", "Ge", "Ge", "Ge", "Ge", "Ge", "Ge", "Ge", "Ge", "Ge", "Ge", "Ge", "Ge", "Ge", "Ge", "Ge", "Ge", "Ge", "Ge", "Ge", "Ge", "Ge", "Ge", "Ge", "Ge", "Ge", "Ge", "Ge", "Ge", "Ge", "Ge", "Ge", "Ge", "Ge", "Ge", "Ge", "Ge", "Ge", "Ge", "Ge", "Ge", "Ge", "Ge", "Ge", "Ge", "Ge", "Ge", "Ge", "Ge", "Ge", "Ge", "Ge", "Ge", "Ge", "Ge", "Ge", "Ge", "Ge", "Ge", "Ge", "Ge", "Ge", "Ge", "Ge", "Ge", "Ge", "Ge", "Ge", "Ge", "Ge", "Ge", "Ge", "Ge", "Ge", "Mo", "Mo", "Mo", "Mo", "Mo", "Mo", "P", "P", "P", "Mo", "Mo", "Mo", "P", "P", "P", "P", "P", "P", "Mo", "Mo", "Mo", "Mo", "Mo", "Mo", "P", "P", "P", "Mo", "Mo", "Mo", "P", "P", "P", "Mo", "Mo", "Mo", "Mo", "Mo", "Mo", "Mo", "Mo", "Mo", "Mo", "Mo", "Mo", "P", "P", "P", "Mo", "Mo", "Mo", "P", "P", "P", "P", "P", "P", "Mo", "Mo", "Mo", "Mo", "Mo", "Mo", "P", "P", "P", "Mo", "Mo", "Mo", "P", "P", "P"], "cartesian_positions_angstrom": [[2.948, 8.924, -17.12], [-7.69, 5.172, -17.104], [5.685, 7.109, -17.109], [3.216, 6.184, -16.496], [0.289, 8.203, -16.499], [5.758, 4.356, -16.495], [-2.366, 4.209, -15.889], [0.337, 2.338, -15.872], [-5.045, 6.095, -15.849], [0.473, 5.439, -15.804], [3.195, 3.439, -15.627], [-2.291, 7.178, -15.574], [1.682, 9.948, -15.145], [7.049, 6.19, -15.14], [4.348, 8.064, -15.14], [2.018, 7.646, -14.484], [2.395, 5.273, -14.277], [-0.531, 3.98, -14.282], [-0.315, 7.113, -14.204], [-2.942, 8.979, -14.124], [2.056, 1.956, -14.155], [-0.628, 9.559, -14.329], [-3.41, 5.53, -14.112], [4.792, 5.805, -14.237], [-2.252, 2.22, -12.208], [-3.81, 4.206, -12.045], [2.096, 8.579, -12.082], [2.122, 2.915, -11.98], [-0.224, 3.721, -11.984], [0.221, 10.185, -12.009], [4.048, 4.613, -11.913], [-1.975, 8.878, -11.817], [-0.004, 5.591, -10.199], [-1.939, 7.082, -10.106], [1.981, 7.135, -10.069], [-3.934, 5.668, -10.063], [-5.948, 7.085, -10.024], [5.937, 7.082, -9.916], [-0.009, 0.1, -9.967], [3.94, 5.735, -9.789], [0.018, 4.284, -8.073], [-1.97, 8.495, -8.055], [1.979, 8.514, -8.032], [-4.015, 4.257, -8.037], [2.005, 2.824, -8.017], [-1.994, 2.88, -7.992], [0.01, 9.95, -8.022], [4.011, 4.188, -7.951], [2.007, 7.095, -6.02], [-2.007, 7.095, -6.02], [6.02, 7.095, -6.02], [-6.02, 7.095, -6.02], [-4.013, 5.676, -6.02], [0.0, 0.0, -6.02], [0.0, 5.676, -6.02], [4.013, 5.676, -6.02], [-4.013, 4.257, -4.013], [0.0, 9.932, -4.013], [0.0, 4.257, -4.013], [4.013, 4.257, -4.013], [-2.007, 8.514, -4.013], [2.007, 2.838, -4.013], [2.007, 8.514, -4.013], [-2.007, 2.838, -4.013], [-2.007, 7.095, -2.007], [-6.02, 7.095, -2.007], [2.007, 7.095, -2.007], [6.02, 7.095, -2.007], [-8.027, 5.676, -2.007], [4.013, 5.676, -2.007], [-4.013, 5.676, -2.007], [0.0, 5.676, -2.007], [0.0, 9.932, 0.0], [4.013, 4.257, 0.0], [-4.013, 4.257, 0.0], [0.0, 4.257, 0.0], [2.007, 2.838, 0.0], [-2.007, 2.838, 0.0], [-2.007, 8.514, 0.0], [2.007, 8.514, 0.0], [-6.02, 7.095, 2.007], [6.02, 7.095, 2.007], [-2.007, 7.095, 2.007], [2.007, 7.095, 2.007], [4.013, 5.676, 2.007], [0.0, 5.676, 2.007], [-8.027, 5.676, 2.007], [-4.013, 5.676, 2.007], [4.013, 4.257, 4.013], [0.0, 4.257, 4.013], [0.0, 9.932, 4.013], [-4.013, 4.257, 4.013], [-2.007, 2.838, 4.013], [2.007, 8.514, 4.013], [2.007, 2.838, 4.013], [-2.007, 8.514, 4.013], [6.02, 7.095, 6.02], [2.007, 7.095, 6.02], [-6.02, 7.095, 6.02], [-2.007, 7.095, 6.02], [0.0, 5.676, 6.02], [-4.013, 5.676, 6.02], [4.013, 5.676, 6.02], [0.0, 0.0, 6.02], [-1.998, 8.673, 7.895], [3.973, 4.256, 7.974], [0.06, 4.262, 8.002], [2.031, 2.793, 8.01], [0.052, 9.969, 8.054], [-2.021, 2.898, 8.093], [1.88, 8.278, 8.16], [-4.116, 4.171, 8.182], [0.528, 6.231, 9.386], [-1.475, 7.495, 9.906], [-5.966, 7.024, 9.994], [4.363, 5.449, 10.049], [-0.013, 0.141, 10.058], [-1.972, 1.552, 10.162], [-4.402, 5.136, 10.5], [-2.856, 6.614, 11.708], [0.343, 5.544, 11.714], [-0.074, 8.275, 11.873], [2.363, 2.794, 11.922], [2.906, 6.054, 11.918], [5.249, 4.218, 11.997], [-4.834, 3.409, 12.353], [-0.015, 10.944, 12.476], [5.251, 7.608, 12.526], [1.541, 4.454, 13.619], [-3.832, 8.189, 13.601], [-1.122, 6.379, 13.629], [1.614, 7.426, 13.657], [-1.162, 9.302, 13.919], [4.261, 5.527, 13.994], [-5.24, 6.25, 13.996], [0.112, 2.505, 13.998], [-2.532, 4.415, 14.026], [-7.423, 6.039, 14.981], [-4.714, 4.15, 15.032], [-2.034, 2.286, 15.06], [0.916, 9.237, 15.196], [3.544, 7.418, 15.243], [6.256, 5.515, 15.287], [0.198, 5.427, 15.369], [2.906, 3.549, 15.377], [-2.469, 7.336, 15.374], [0.653, 3.206, 16.226], [-4.73, 6.984, 16.221], [-2.035, 5.122, 16.245], [2.375, 5.668, 16.405], [-0.311, 7.566, 16.425], [5.045, 3.773, 16.435], [1.091, 1.021, 17.36], [-4.252, 4.813, 17.367], [-1.569, 2.931, 17.375], [1.34, 9.87, 17.54], [3.985, 7.986, 17.566], [6.688, 6.088, 17.587], [-0.989, 9.418, 17.865], [1.659, 7.507, 17.846], [4.352, 5.638, 17.879], [2.73, 3.345, 18.31], [-2.608, 7.106, 18.308], [0.062, 5.223, 18.302], [-5.281, 6.222, 18.988], [-2.602, 4.311, 18.988], [0.092, 2.417, 18.989], [5.389, 4.232, 19.458], [0.036, 8.041, 19.46], [2.689, 6.141, 19.451], [0.139, 11.012, 20.059], [2.821, 9.122, 20.054], [5.482, 7.226, 20.06], [-3.955, 8.073, 20.118], [-1.262, 6.189, 20.113], [1.4, 4.292, 20.12], [1.91, 2.191, 21.219], [-3.427, 5.95, 21.193], [-0.774, 4.068, 21.193], [-5.854, 5.386, 21.366], [-3.187, 3.478, 21.382], [-0.51, 1.585, 21.37], [4.254, 5.502, 21.403], [-1.092, 9.292, 21.406], [1.604, 7.396, 21.389], [-3.323, 8.95, 22.314], [-0.638, 7.085, 22.321], [2.004, 5.184, 22.312], [6.349, 5.636, 22.714], [1.034, 9.414, 22.693], [3.676, 7.524, 22.743], [2.473, 2.974, 23.499], [-2.872, 6.682, 23.417], [-0.277, 4.834, 23.412], [-5.326, 6.102, 23.597], [-2.687, 4.176, 23.636], [-0.016, 2.323, 23.605], [0.35, 11.302, 24.032], [3.016, 9.43, 24.068], [5.688, 7.515, 24.07]]}}], "notes_on_the_results": {"notes": ["at hole barriers under 0.02 eV the Fermi level is inside r²SCAN's own valence band, whose holes may hold the barrier up", "the search could add or remove atoms at the chemical potentials given, as if from a reservoir, and the interface energy includes what that gained; had the two crystals been their only source, with pure elements left over, the same cells would give 1.30 J/m², or less if those elements reacted in turn"]}, "run_times": ["structure search with the learned potential PET-MAD, 3 runs (159 to 204 atoms): 698 to 929 s each on 16 vCPUs (AMD EPYC).", "r²SCAN relaxation in our DFT code, 2 runs (200 to 204 atoms): 308 to 565 s each on 60 vCPUs (Intel Xeon).", "r²SCAN single point in our DFT code (204 atoms): 1,588 s on 60 vCPUs (Intel Xeon).", "r²SCAN single point in our DFT code (200 atoms): 313 s on 60 vCPUs (Intel Xeon)."]}